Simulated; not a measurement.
{"formula": "NiP2O7", "space_group": "P2_1", "property": "infrared spectrum", "method": {"name": "r²SCAN+U (U = 2.4 eV on Ni), from the harmonic vibrations at Γ and the Born charges", "program": "dft", "known_error": "In our tests of r²SCAN on 200 measured infrared and Raman lines of 41 crystals, half of the frequencies were within 1.6% and nine in ten within 7%, soft ones worst, but no intensity was compared with a measurement."}, "notes": ["By symmetry, the optical modes are 29A + 28B, seen in both Raman and infrared spectra.", "Only a few kinds of bond are examined in naming a mode's motion, so it may also stretch others.", "The lines are at their harmonic, transverse frequencies. Stability away from Γ wasn't calculated. Intensities are areas, averaged over directions and for a mole of the formula as it's written. A relative one has the largest as 100. Brackets give the direction of the field that is absorbed. Only the main shares of the kinetic energy are given.", "The remaining notes are on the crystal's structure and ground state.", "In a compound of low-spin Fe, Co or Ni without moments, the gap in r²SCAN+U can be too wide as well as too narrow."], "caution": "Some of these results are doubtful; see the notes after them.", "structure": {"cell": {"a": 4.621, "b": 7.582, "c": 6.729, "beta": 105.83}, "sites": [["Ni", "2a", 0.2213, 0, 0.2282], ["P", "2a", 0.2255, 0.7323, 0.6005], ["P", "2a", 0.3892, 0.3213, 0.008], ["O", "2a", -0.0584, 0.6932, 0.6678], ["O", "2a", 0.1497, 0.4623, 0.9625], ["O", "2a", 0.1103, 0.8353, 0.4013], ["O", "2a", 0.2825, 0.1308, 0.0108], ["O", "2a", 0.4238, 0.8679, 0.7619], ["O", "2a", 0.4122, 0.5672, 0.5885], ["O", "2a", 0.4019, 0.8119, 0.1335]], "relaxed_in": "r²SCAN+U (U = 2.4 eV on Ni)", "starting_structure": "a calculated one from the Alexandria database"}, "values": {"infrared_active_lines": 57, "strongest_line_cm-1": 972, "its_intensity_km_per_mol": 2805, "total_intensity_km_per_mol": 14096, "highest_polar_longitudinal_frequency_cm-1": 1192, "lines": [{"frequency_cm-1": 85, "symmetry": "A (∥ b)", "relative_intensity": 0, "raman_active": true, "kinetic_energy": "O 78%, P 16%"}, {"frequency_cm-1": 94, "symmetry": "B (⊥ b)", "relative_intensity": 0, "raman_active": true, "kinetic_energy": "O 92%", "motion": "bends P₂O₇ groups"}, {"frequency_cm-1": 114, "symmetry": "A (∥ b)", "relative_intensity": 0, "raman_active": true, "kinetic_energy": "O 79%, P 20%"}, {"frequency_cm-1": 158, "symmetry": "A (∥ b)", "relative_intensity": 0, "raman_active": true, "kinetic_energy": "O 67%, Ni 17%, P 16%"}, {"frequency_cm-1": 195, "symmetry": "B (⊥ b)", "relative_intensity": 0, "raman_active": true, "kinetic_energy": "O 66%, P 25%"}, {"frequency_cm-1": 207, "symmetry": "A (∥ b)", "relative_intensity": 0, "raman_active": true, "kinetic_energy": "O 77%"}, {"frequency_cm-1": 211, "symmetry": "B (⊥ b)", "relative_intensity": 0, "raman_active": true, "kinetic_energy": "O 81%, P 16%"}, {"frequency_cm-1": 223, "symmetry": "B (⊥ b)", "relative_intensity": 1, "raman_active": true, "kinetic_energy": "O 91%"}, {"frequency_cm-1": 226, "symmetry": "A (∥ b)", "relative_intensity": 0, "raman_active": true, "kinetic_energy": "O 68%, P 23%"}, {"frequency_cm-1": 255, "symmetry": "A (∥ b)", "relative_intensity": 0, "raman_active": true, "kinetic_energy": "O 64%, Ni 34%"}, {"frequency_cm-1": 261, "symmetry": "B (⊥ b)", "relative_intensity": 0, "raman_active": true, "kinetic_energy": "O 85%", "motion": "bends P₂O₇ groups"}, {"frequency_cm-1": 272, "symmetry": "A (∥ b)", "relative_intensity": 0, "raman_active": true, "kinetic_energy": "O 71%, P 21%", "motion": "bends P₂O₇ groups"}, {"frequency_cm-1": 273, "symmetry": "B (⊥ b)", "relative_intensity": 0, "raman_active": true, "kinetic_energy": "O 65%, Ni 19%, P 16%"}, {"frequency_cm-1": 284, "symmetry": "B (⊥ b)", "relative_intensity": 0, "raman_active": true, "kinetic_energy": "O 69%, Ni 22%"}, {"frequency_cm-1": 285, "symmetry": "A (∥ b)", "relative_intensity": 2, "raman_active": true, "kinetic_energy": "O 76%", "motion": "turns P₂O₇ groups"}, {"frequency_cm-1": 326, "symmetry": "A (∥ b)", "relative_intensity": 1, "raman_active": true, "kinetic_energy": "O 70%, P 18%"}, {"frequency_cm-1": 328, "symmetry": "A (∥ b)", "relative_intensity": 0, "raman_active": true, "kinetic_energy": "O 51%, Ni 41%"}, {"frequency_cm-1": 336, "symmetry": "B (⊥ b)", "relative_intensity": 3, "raman_active": true, "kinetic_energy": "O 62%, Ni 33%", "motion": "bends P₂O₇ groups"}, {"frequency_cm-1": 363, "symmetry": "B (⊥ b)", "relative_intensity": 3, "raman_active": true, "kinetic_energy": "O 66%, Ni 22%", "motion": "bends P₂O₇ groups"}, {"frequency_cm-1": 368, "symmetry": "A (∥ b)", "relative_intensity": 0, "raman_active": true, "kinetic_energy": "O 74%, P 20%", "motion": "bends P₂O₇ groups"}, {"frequency_cm-1": 379, "symmetry": "B (⊥ b)", "relative_intensity": 2, "raman_active": true, "kinetic_energy": "O 67%, Ni 19%", "motion": "bends P₂O₇ groups"}, {"frequency_cm-1": 402, "symmetry": "A (∥ b)", "relative_intensity": 0, "raman_active": true, "kinetic_energy": "O 80%", "motion": "bends P₂O₇ groups"}, {"frequency_cm-1": 403, "symmetry": "B (⊥ b)", "relative_intensity": 0, "raman_active": true, "kinetic_energy": "O 75%, P 17%", "motion": "bends P₂O₇ groups"}, {"frequency_cm-1": 406, "symmetry": "A (∥ b)", "relative_intensity": 0, "raman_active": true, "kinetic_energy": "O 85%", "motion": "bends P₂O₇ groups"}, {"frequency_cm-1": 424, "symmetry": "B (⊥ b)", "relative_intensity": 6, "raman_active": true, "kinetic_energy": "O 81%", "motion": "bends P₂O₇ groups"}, {"frequency_cm-1": 441, "symmetry": "B (⊥ b)", "relative_intensity": 1, "raman_active": true, "kinetic_energy": "O 72%, P 24%", "motion": "bends P₂O₇ groups"}, {"frequency_cm-1": 453, "symmetry": "B (⊥ b)", "relative_intensity": 4, "raman_active": true, "kinetic_energy": "O 61%, P 24%, Ni 15%", "motion": "bends P₂O₇ groups"}, {"frequency_cm-1": 458, "symmetry": "A (∥ b)", "relative_intensity": 0, "raman_active": true, "kinetic_energy": "O 79%", "motion": "bends P₂O₇ groups"}, {"frequency_cm-1": 473, "symmetry": "A (∥ b)", "relative_intensity": 0, "raman_active": true, "kinetic_energy": "O 58%, P 29%", "motion": "bends P₂O₇ groups"}, {"frequency_cm-1": 489, "symmetry": "B (⊥ b)", "relative_intensity": 6, "raman_active": true, "kinetic_energy": "O 66%, P 27%", "motion": "bends P₂O₇ groups"}, {"frequency_cm-1": 501, "symmetry": "A (∥ b)", "relative_intensity": 0, "raman_active": true, "kinetic_energy": "O 64%, P 33%", "motion": "bends P₂O₇ groups"}, {"frequency_cm-1": 514, "symmetry": "A (∥ b)", "relative_intensity": 10, "raman_active": true, "kinetic_energy": "O 66%, Ni 28%", "motion": "stretches Ni–O"}, {"frequency_cm-1": 515, "symmetry": "B (⊥ b)", "relative_intensity": 6, "raman_active": true, "kinetic_energy": "O 66%, Ni 21%", "motion": "bends P₂O₇ groups"}, {"frequency_cm-1": 527, "symmetry": "A (∥ b)", "relative_intensity": 0, "raman_active": true, "kinetic_energy": "O 69%, P 20%", "motion": "bends P₂O₇ groups"}, {"frequency_cm-1": 545, "symmetry": "B (⊥ b)", "relative_intensity": 7, "raman_active": true, "kinetic_energy": "O 67%, P 18%, Ni 15%", "motion": "bends P₂O₇ groups"}, {"frequency_cm-1": 550, "symmetry": "B (⊥ b)", "relative_intensity": 3, "raman_active": true, "kinetic_energy": "O 70%, P 20%", "motion": "bends P₂O₇ groups"}, {"frequency_cm-1": 563, "symmetry": "A (∥ b)", "relative_intensity": 4, "raman_active": true, "kinetic_energy": "O 67%, Ni 17%, P 16%", "motion": "bends P₂O₇ groups"}, {"frequency_cm-1": 602, "symmetry": "A (∥ b)", "relative_intensity": 1, "raman_active": true, "kinetic_energy": "O 67%, P 28%", "motion": "bends P₂O₇ groups"}, {"frequency_cm-1": 602, "symmetry": "B (⊥ b)", "relative_intensity": 3, "raman_active": true, "kinetic_energy": "O 79%, P 19%", "motion": "bends P₂O₇ groups"}, {"frequency_cm-1": 606, "symmetry": "A (∥ b)", "relative_intensity": 2, "raman_active": true, "kinetic_energy": "O 72%", "motion": "bends P₂O₇ groups"}, {"frequency_cm-1": 634, "symmetry": "B (⊥ b)", "relative_intensity": 3, "raman_active": true, "kinetic_energy": "O 61%, P 23%, Ni 16%", "motion": "bends P₂O₇ groups"}, {"frequency_cm-1": 760, "symmetry": "A (∥ b)", "relative_intensity": 8, "raman_active": true, "kinetic_energy": "O 53%, P 47%", "motion": "stretches P–O symmetrically"}, {"frequency_cm-1": 776, "symmetry": "B (⊥ b)", "relative_intensity": 3, "raman_active": true, "kinetic_energy": "O 55%, P 43%", "motion": "stretches P–O symmetrically"}, {"frequency_cm-1": 922, "symmetry": "A (∥ b)", "relative_intensity": 16, "raman_active": true, "kinetic_energy": "O 79%, P 21%", "motion": "stretches P–O"}, {"frequency_cm-1": 957, "symmetry": "B (⊥ b)", "relative_intensity": 48, "raman_active": true, "kinetic_energy": "O 78%, P 22%", "motion": "stretches P–O antisymmetrically"}, {"frequency_cm-1": 972, "symmetry": "B (⊥ b)", "relative_intensity": 100, "raman_active": true, "kinetic_energy": "O 73%, P 27%", "motion": "stretches P–O"}, {"frequency_cm-1": 981, "symmetry": "A (∥ b)", "relative_intensity": 18, "raman_active": true, "kinetic_energy": "O 66%, P 34%", "motion": "stretches P–O antisymmetrically"}, {"frequency_cm-1": 989, "symmetry": "A (∥ b)", "relative_intensity": 53, "raman_active": true, "kinetic_energy": "O 77%, P 22%", "motion": "stretches P–O antisymmetrically"}, {"frequency_cm-1": 991, "symmetry": "B (⊥ b)", "relative_intensity": 87, "raman_active": true, "kinetic_energy": "O 70%, P 30%", "motion": "stretches P–O antisymmetrically"}, {"frequency_cm-1": 1030, "symmetry": "A (∥ b)", "relative_intensity": 36, "raman_active": true, "kinetic_energy": "O 85%", "motion": "stretches P–O"}, {"frequency_cm-1": 1034, "symmetry": "B (⊥ b)", "relative_intensity": 12, "raman_active": true, "kinetic_energy": "O 82%, P 18%", "motion": "stretches P–O"}, {"frequency_cm-1": 1054, "symmetry": "A (∥ b)", "relative_intensity": 0, "raman_active": true, "kinetic_energy": "O 68%, P 32%", "motion": "stretches P–O antisymmetrically"}, {"frequency_cm-1": 1067, "symmetry": "B (⊥ b)", "relative_intensity": 5, "raman_active": true, "kinetic_energy": "O 76%, P 24%", "motion": "stretches P–O"}, {"frequency_cm-1": 1097, "symmetry": "B (⊥ b)", "relative_intensity": 26, "raman_active": true, "kinetic_energy": "O 69%, P 31%", "motion": "stretches P–O antisymmetrically"}, {"frequency_cm-1": 1099, "symmetry": "A (∥ b)", "relative_intensity": 11, "raman_active": true, "kinetic_energy": "O 74%, P 26%", "motion": "stretches P–O"}, {"frequency_cm-1": 1122, "symmetry": "A (∥ b)", "relative_intensity": 0, "raman_active": true, "kinetic_energy": "O 68%, P 32%", "motion": "stretches P–O antisymmetrically"}, {"frequency_cm-1": 1169, "symmetry": "B (⊥ b)", "relative_intensity": 4, "raman_active": true, "kinetic_energy": "O 62%, P 38%", "motion": "stretches P–O antisymmetrically"}]}, "ground_state": {"method": "r²SCAN+U", "program": "dft", "energy_above_hull_meV_per_atom": 193, "magnetic_order": "none"}, "notes_on_the_results": {"notes": ["The second strongest line, at 991 cm⁻¹, is 87% as strong as the strongest, so a small error could make them change places.", "The Born charges, as means over directions and each element's atoms, are 3.47 for Ni, 4.88 for P and −1.89 for O. A line's dipole needn't follow from the mean Born charges, since their principal values run from 2.46 to 4.30 for Ni, from 2.37 to 6.84 for P and from −5.10 to −0.47 for O.", "The remaining notes are on the crystal's structure and ground state.", "The crystal's relaxation moved far from the starting structure."]}, "run_times": {"this_property": ["r²SCAN+U DFPT Γ-point phonons, permittivity and Born charges with their ground state (20 atoms, 96 k-points, further k-points of its own for the field's response): 4.7 min on 16 vCPUs (Intel Xeon)."]}}